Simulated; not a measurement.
{"formula": "InSe", "space_group": "I4/mmm", "property": "Seebeck coefficient against doping and temperature", "of": {"carriers": "electrons"}, "method": {"name": "Boltzmann equation at a constant relaxation time, on r²SCAN's bands with spin–orbit coupling", "program": "The DFT code and BoltzTraP2 26.3.1", "known_error": "In our tests on six undoped semimetals at 300 K, it had the wrong sign in four, and missed the measured coefficients by 9 to 177 μV/K. In later tests with the DFT code on ScAs and WSi₂, whose bands overlap by over 1 eV, it had the right signs, and missed their small coefficients by up to 7 μV/K. In our tests on 18 doped crystals with gaps under 1 eV in r²SCAN, it missed 76 measured coefficients by 24 μV/K in the median, and nine in ten by under 100."}, "notes": ["BoltzTraP2 interpolated the bands from 709 k-points that symmetry leaves distinct, and misses further points near the edges by about 1 meV.", "Each mass is that of one parabolic band with as many electrons and the same conductivity or Seebeck coefficient. Those are of the electrons alone, and count the undoped crystal's own among them.", "The values without an axis are for grains of all orientations side by side.", "While one sign of carrier conducts, the coefficient depends on how the relaxation time changes with energy, and not on its length. The second set of values has scattering in proportion to the density of states, which in doped crystals missed measurements by more, nearly always falling short, and sometimes had the wrong sign. Among undoped semimetals it had the measured sign in CoSi, NbP, NbAs, TaAs and ScAs, but on r²SCAN's bands not in Fe₂VAl.", "Doping only moves the Fermi level in the static crystal's bands, which is crude at 10²¹ per cm³. Phonon drag and polarons are left out, and whether the crystal can be so doped or so heated isn't calculated."], "caution": "Some of these results are doubtful; see the notes after them.", "structure": {"cell": {"a": 4.173, "c": 11.504}, "sites": [["In", "4e", 0, 0, 0.1228], ["Se", "4e", 0, 0, 0.3528]], "relaxed_in": "r²SCAN", "starting_structure": "a calculated one from the Materials Cloud three-dimensional crystals database, as copied in the data set Massive Atomic Diversity"}, "values": {"net_doping_per_cm3": [1e+18, 1e+19, 1e+20, 1e+21], "seebeck_coefficient_microvolt_per_K": {"300 K": [-12, -21, -69, -21], "600 K": [-21, -28, -81, -41], "900 K": [-27, -32, -72, -61]}, "seebeck_coefficient_with_scattering_by_density_of_states_microvolt_per_K": {"300 K": [-21, -28, -52, -11], "600 K": [-46, -48, -65, -22], "900 K": [-63, -64, -72, -33]}, "seebeck_coefficient_by_axis_microvolt_per_K": {"a": {"300 K": [86, 82, -33, -28], "600 K": [96, 90, 1, -54], "900 K": [87, 82, 22, -78]}, "c": {"300 K": [-107, -106, -80, -17], "600 K": [-132, -132, -120, -34], "900 K": [-136, -137, -132, -51]}}, "conductivity_over_relaxation_time_1e18_per_ohm_m_s": {"300 K": [8.8, 8.9, 14, 100], "600 K": [14, 14, 18, 100], "900 K": [22, 22, 25, 100]}, "conductivity_over_relaxation_time_by_axis_1e18_per_ohm_m_s": {"a": {"300 K": [6.4, 6.0, 4.8, 55], "600 K": [10, 10, 8.7, 55], "900 K": [16, 16, 14, 55]}, "c": {"300 K": [13, 15, 32, 200], "600 K": [22, 23, 37, 190], "900 K": [34, 34, 45, 190]}}, "undoped_seebeck_coefficient_microvolt_per_K": {"300 K": -11, "600 K": -20, "900 K": -27}, "undoped_seebeck_coefficient_with_scattering_by_density_of_states_microvolt_per_K": {"300 K": -21, "600 K": -45, "900 K": -62}, "undoped_seebeck_coefficient_by_axis_microvolt_per_K": {"a": {"300 K": 87, "600 K": 96, "900 K": 88}, "c": {"300 K": -107, "600 K": -132, "900 K": -136}}, "undoped_conductivity_over_relaxation_time_1e18_per_ohm_m_s": {"300 K": 8.7, "600 K": 14, "900 K": 22}, "undoped_conductivity_over_relaxation_time_by_axis_1e18_per_ohm_m_s": {"a": {"300 K": 6.5, "600 K": 10, "900 K": 16}, "c": {"300 K": 13, "600 K": 22, "900 K": 33}}, "undoped_carriers_of_each_sign_per_cm3": {"300 K": 3.7e+19, "600 K": 6.7e+19, "900 K": 1.1e+20}, "fermi_level_above_the_conduction_band_bottom_eV": {"300 K": [0.05, 0.05, 0.11, 0.47], "600 K": [0.05, 0.06, 0.11, 0.47], "900 K": [0.06, 0.07, 0.11, 0.46]}, "conductivity_mass_in_electron_masses": {"300 K": [0.22, 0.22, 0.23, 0.28], "600 K": [0.23, 0.23, 0.24, 0.28], "900 K": [0.24, 0.24, 0.24, 0.28]}, "seebeck_mass_in_electron_masses": {"300 K": [0.68, 0.68, 0.7, 0.69], "600 K": [0.7, 0.7, 0.71, 0.7], "900 K": [0.71, 0.71, 0.71, 0.7]}, "highest_power_factor_over_relaxation_time_1e10_W_per_m_K2_s": {"300 K": 8.8, "600 K": 25, "900 K": 43}, "doping_at_that_power_factor_per_cm3": {"300 K": 2e+20, "600 K": 3e+20, "900 K": 5e+20}, "seebeck_coefficient_at_that_power_factor_microvolt_per_K": {"300 K": -60, "600 K": -80, "900 K": -87}, "overlap_of_these_bands_eV": 0.1}, "ground_state": {"method": "r²SCAN", "program": "dft", "energy_above_hull_meV_per_atom": 76, "magnetic_order": "none"}, "notes_on_the_results": {"notes": ["The undoped crystal's own electrons and holes change the coefficient by 10 μV/K or more up to 10²⁰ per cm³ at 300 K, up to 10²⁰ at 600 K and up to 10²⁰ at 900 K, and the second set's often at heavier doping and lower temperature too. Those values hang on the overlap, and on giving electrons and holes the same relaxation time. r²SCAN can close a real gap. HSE06 gives these bands a gap of 0.13 eV.", "The bands have an overlap of 0.10 eV, against an overlap of 0.10 eV without spin–orbit coupling. A narrow gap or an overlap can change much with the method, and these results with it.", "Within 0.3 eV of their bottom, the conduction bands have minima at the zone-boundary point k = (0.5, 0.5, 0.5) (2 valleys) and at a point near k = (0, 0, 0.79) (2 valleys, 0.11 eV higher). Here k is in the reciprocal axes of the conventional cell. Valleys with a barrier of under 15 meV between them count as one.", "If the real crystal has a gap, even HSE06 may leave it too narrow or closed, since the structure was relaxed without one, which can move the bonds that set it.", "The undoped values hang on the overlap, and the coefficient above all on the assumption that electrons and holes have the same relaxation time.", "The highest power factor is sought among the dopings of 10¹⁷ to 10²¹ per cm³ that give the coefficient the carriers' own sign, and leave the Fermi level within 0.5 eV of the overlap. At 300, 600 and 900 K its coefficient is under 100 μV/K in size, so the carriers' own conduction of heat would leave a poor thermoelectric.", "The remaining notes are on the crystal's structure and ground state.", "The crystal lies 76 meV per atom above another structure of this formula, one from the Materials Project in space group P6_3/mmc.", "The ground state's bands, in r²SCAN, touch or overlap only slightly, and that functional can close a real gap."]}, "run_times": {"this_property": ["r²SCAN+SOC single point with band energies, 4 runs (4 atoms, 512 k-points): from 11 s (bands at 48 k-points) to 21 s (bands at 259 k-points) on 16 vCPUs (AMD EPYC), summing to 67 s.", "BoltzTraP2, band interpolation and Boltzmann transport (4 atoms, 3 bands, 709 irreducible k-points): 26 s on 4 vCPUs (Intel Xeon).", "BoltzTraP2, band interpolation and search for valleys (4 atoms, 3 bands, 709 irreducible k-points): 22 s on 4 vCPUs (Intel Xeon).", "Together these used 21 vCPU-minutes."]}}